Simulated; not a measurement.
{"formula": "La6PdAu2", "space_group": "P2_1/c", "property": "electric field gradients and quadrupole couplings", "method": {"name": "r²SCAN", "program": "our DFT code", "known_error": "These runs use our DFT code's usual PAW data, as the ground state did."}, "notes": ["The gradients are for atoms at rest. Vzz is the tensor's principal value of largest size. A coupling is the size of eQVzz/h, for the isotope's tabulated quadrupole moment Q (Stone, IAEA, INDC(NDS)-0833, 2021). A site's number counts its element's sites in the structure's order.", "Spin–orbit coupling is left out, which can move the gradients at and beside Au. In our tests it moved some heavy elements' by next to nothing, and Bi's in Bi₂Se₃ by over half.", "At La1, La2, La3 and Pd, a coarser mesh of k-points may change the gradient by up to a quarter, or by 0.04 × 10²¹ V/m² where it is small.", "The gradients are those of the magnetic state, whose order, uneven filling of the orbitals or slight distortion can give a site a gradient or an asymmetry that the structure's symmetry forbids. Where it makes a site's atoms differ, the largest is given. An NQR line leaves out the hyperfine field of that order, which would split it."], "caution": "Some of these results are doubtful; see the notes after them.", "values": {"sites": {"La1": {"Vzz_1e21_V_per_m2": -6.94, "asymmetry": 0.62, "isotope": "139La", "quadrupole_coupling_size_MHz": 34.6, "highest_NQR_line_MHz": 7.1}, "La2": {"Vzz_1e21_V_per_m2": 6.61, "asymmetry": 0.18, "isotope": "139La", "quadrupole_coupling_size_MHz": 32.9, "highest_NQR_line_MHz": 7.03}, "La3": {"Vzz_1e21_V_per_m2": -3.68, "asymmetry": 0.99, "isotope": "139La", "quadrupole_coupling_size_MHz": 18.3, "highest_NQR_line_MHz": 3.51}, "Pd": {"Vzz_1e21_V_per_m2": 4.54, "asymmetry": 0.99, "isotope": "105Pd", "quadrupole_coupling_size_MHz": 72.4, "highest_NQR_line_MHz": 19.2}, "Au": {"Vzz_1e21_V_per_m2": 20.2, "asymmetry": 0.9, "Vzz_axis": "at 34° to its shortest bond (to La)", "isotope": "197Au", "quadrupole_coupling_size_MHz": 267, "highest_NQR_line_MHz": 151}}}, "structure": {"cell": {"a": 7.046, "b": 7.674, "c": 12.508, "beta": 120.19}, "sites": [["La", "4e", 0.1069, 0.0359, 0.2604], ["La", "4e", 0.2404, 0.6677, 0.0659], ["La", "4e", 0.3956, 0.194, 0.0684], ["Pd", "2a", 0, 0, 0], ["Au", "4e", 0.3308, 0.1129, 0.7717]], "relaxed_in": "r²SCAN", "starting_structure": "a calculated one from the Alexandria database"}, "ground_state": {"method": "r²SCAN", "program": "our DFT code", "energy_above_hull_meV_per_atom": 70, "magnetic_order": "ferromagnetic", "kind_of_order_is_decided_in_this_method": false}, "notes_on_the_results": {"notes": ["By Löwdin's projections in our DFT code, Au's d orbitals hold 9.53 electrons, and dxy + dx²−y² − (dxz + dyz)/2 − dz² is +0.01, with z along the axis of Vzz. These counts move charge from anions to cations, so they compare only between sites with like neighbours, and to about 0.03 electron. A positive imbalance makes Vzz more positive, but uneven p orbitals, which aren't counted, often outweigh it.", "The gradient at Pd is what is left of large parts that cancel. In our repeats of gradients over 0.3 × 10²¹ V/m² that passed our other checks, our DFT code's and VASP's sizes differed by over a quarter at 3 of 36 sites of Pd.", "The gradient at Au is less sure than the known error says. Those of linear gold(I) were 11 to 38% too small, and those of square-planar gold(III) up to 1.9 mm/s off, most of all where the measured one is near zero.", "Where the asymmetry is near 1, Vzz's sign and axis say little.", "The remaining notes are on the crystal's structure and ground state.", "The magnetic order is undecided, since a rougher run with opposed spins, which are slight within the atomic spheres, ended near or below parallel spins and wasn't followed up. DFT often gives a metal weak moments that the real one lacks, so this one's may not be real."]}, "run_times": {"this_property": ["Our DFT code, r²SCAN single point with electric field gradients (18 atoms, 336 k-points, spin-polarised): 8.7 min on 16 vCPUs (Intel Xeon).", "Our DFT code, r²SCAN single point with electric field gradients on a coarser k-mesh as a check (18 atoms, 168 k-points, spin-polarised): 7.4 min on 16 vCPUs (Intel Xeon).", "Our DFT code, r²SCAN single point, 2 runs (18 atoms, 168 k-points, spin-polarised): 8.0 to 8.5 min each on 16 vCPUs (Intel Xeon).", "Together these used 8.7 vCPU-hours."]}}